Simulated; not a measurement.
{"formula": "NiGa2MoO6", "space_group": "C2/c", "property": "orbital make-up of the electronic states", "method": {"name": "r²SCAN+U (U = 2.4 eV on Ni and 2.7 eV on Mo), with Löwdin's projections of the states", "program": "our DFT code", "known_error": "In our tests on eleven compounds of Cr to Ni, VASP's U, which acts on other orbitals than our DFT code's, gave the d states 1 to 9 points more of the valence edge, in one made the lowest empty state another band's, and moved the d states' centre up by up to 0.4 eV and the anion's p down by up to 0.6 in the five where those were compared, while another choice of orbitals often changes a share by 10 to 60% of itself."}, "notes": ["Our DFT code projects the states on free atoms' orbitals, made orthogonal by Löwdin's method, and our own script averages over energy, so counts and shares are approximate.", "A shell's centre is the mean energy of the middle 80% of its filled states, over all its element's atoms, and its marks are the means around their 10% and 90% points. Its count includes its share of the bonds, so a formally empty shell has one too.", "What a shell has below the lowest energy that is counted, as in the 2s bands of N, O and F, is left out, so its count can be short.", "Energies are from the valence-band top, and states are counted down to −12 eV, or −17 for Ga 4s. A shell may have gaps between its marks, so its centre is a mean and needn't be a level. Weight in a distant band can pull a mark far out, and the centre too.", "The U lowers the filled states of the shell that it acts on and raises the empty ones, so these figures depend on its size.", "The shares of the highest filled and the lowest empty state are means over any states that are degenerate with them. Those within 0.3 eV can differ, since a flatter band nearby can outweigh that state.", "The rest of the states lies in shells that aren't named, such as most elements' outer s, or in no orbital, as between the atoms. Most metals' empty p shells aren't projected on, so their neighbours' counts and shares take in part of that weight.", "The remaining notes are on the crystal's structure and ground state.", "The gap in r²SCAN+U may be too narrow, but a U on Mo or W can also open a gap in a crystal that is really a metal.", "r²SCAN+U can choose the wrong magnetic order, or give one to a crystal that really has none."], "caution": "The crystal's structure or ground state is in some doubt; see the notes after the results.", "values": {"filled_shells": {"Ni 3d": {"electrons_per_atom": 8.2, "centre_eV": -3.06, "lower_mark_eV": -5.7, "upper_mark_eV": -1.4}, "Ga 4s": {"electrons_per_atom": 0.5, "centre_eV": -6.92, "lower_mark_eV": -7.7, "upper_mark_eV": -3.9}, "Ga 4p": {"electrons_per_atom": 0.7, "centre_eV": -4.85, "lower_mark_eV": -6.5, "upper_mark_eV": -2.5}, "Mo 4d": {"electrons_per_atom": 3.7, "centre_eV": -3.52, "lower_mark_eV": -6.6, "upper_mark_eV": -0.2}, "O 2p": {"electrons_per_atom": 5.0, "centre_eV": -3.77, "lower_mark_eV": -6.4, "upper_mark_eV": -1.6}}, "shares_within_0.3_eV_of_the_valence_band_top_percent": {"Mo 4d": 51, "O 2p": 40, "Ni 3d": 2, "Ga 4p": 2, "Ga 4s": 1, "the rest": 4}, "shares_within_0.3_eV_of_the_conduction_band_bottom_percent": {"Mo 4d": 70, "O 2p": 23, "Ga 4p": 2, "Ni 3d": 1, "Ga 4s": 1, "the rest": 3}, "shares_of_the_highest_filled_state_percent": {"Mo 4d": 50, "O 2p": 42, "Ni 3d": 2, "Ga 4p": 2, "Ga 4s": 1, "the rest": 3}, "shares_of_the_lowest_empty_state_percent": {"Mo 4d": 69, "O 2p": 20, "Ga 4p": 4, "Ga 4s": 1, "Ni 3d": 1, "the rest": 5}}, "structure": {"cell": {"a": 9.694, "b": 8.983, "c": 5.239, "beta": 100.25}, "sites": [["Ni", "4e", 0, 0.0857, 0.25], ["Ga", "8f", 0.1931, 0.4062, 0.3062], ["Mo", "4e", 0, 0.7346, 0.25], ["O", "8f", 0.1101, 0.2534, 0.1059], ["O", "8f", 0.1136, 0.0927, 0.6258], ["O", "8f", 0.1353, 0.4196, 0.6254]], "relaxed_in": "r²SCAN+U (U = 2.4 eV on Ni and 2.7 eV on Mo)", "starting_structure": "a calculated one from the Alexandria database"}, "ground_state": {"method": "r²SCAN+U", "program": "our DFT code", "energy_above_hull_meV_per_atom": 62, "magnetic_order": "antiferromagnetic", "kind_of_order_is_decided_in_this_method": false}, "notes_on_the_results": {"notes": ["The remaining notes are on the crystal's structure and ground state.", "The magnetic order is undecided, since the lowest states are too close to rank with confidence.", "In rougher runs, whose k-points may differ, another magnetic order lies only 0.7 meV per Ni or Mo atom above the one that is given, and has a gap in r²SCAN+U that is about 0.3 eV narrower.", "In its magnetic order, a distortion strains the crystal by up to 0.3% and shifts atoms by up to 0.01 Å, which is averaged out in the structure that is given.", "The electrons with a U may settle in several states, and this is the lowest that a search found in this cell."]}, "run_times": {"this_property": ["Our DFT code, r²SCAN+U single point with density of states (40 atoms, 4×4×4 k-mesh, 504-point k-mesh for the density of states, spin-polarised): 4.2 min on 16 vCPUs (AMD EPYC)."]}}